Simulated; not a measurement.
{"formula": "CaMnOS", "space_group": "P6_3mc", "property": "a calculation that gave no result", "of": {"calculation": "magnetocrystalline anisotropy", "settings": {"functional": "r2SCAN", "self-consistent": false}}, "method": {"name": "magnetocrystalline anisotropy, for the crystal as relaxed in r²SCAN", "program": "dft"}, "notes": ["The remaining notes are on the crystal's structure and ground state.", "r²SCAN can choose the wrong magnetic order, or give one to a crystal that really has none."], "caution": "The crystal's structure or ground state is in some doubt; see the notes after the results.", "structure": {"cell": {"a": 3.767, "c": 11.571}, "sites": [["Ca", "2b", "1/3", "2/3", 0], ["Mn", "2a", 0, 0, 0.2322], ["O", "2a", 0, 0, 0.0656], ["S", "2b", "1/3", "2/3", 0.3215]], "relaxed_in": "r²SCAN", "starting_structure": "a calculated one from the Open Quantum Materials Database"}, "ground_state": {"method": "r²SCAN", "program": "dft", "energy_above_hull_meV_per_atom": 0, "magnetic_order": "antiferromagnetic"}, "notes_on_the_results": {"notes": ["The anisotropy is not settled, since the spins' response to spin–orbit coupling comes out unstable. An unstable response may be the method's fault, or the calculated collinear order may be no minimum.", "The remaining notes are on the crystal's structure and ground state.", "A non-collinear magnetic order, of which none was calculated, is likely to be lower.", "In its magnetic order, a distortion shifts atoms by up to 0.03 Å, which is averaged out in the structure that is given.", "Without a U, the gap in r²SCAN of a compound with moments on an open d shell can be several times too narrow."]}, "run_times": {"this_calculation": ["r²SCAN single point with force-theorem magnetic anisotropy, stopped by an error, 3 runs (32 atoms, 18 k-points, spin-polarised): 60 s to 5.2 min each on 16 vCPUs, summing to 9.3 min."]}}